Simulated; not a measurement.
{"formula": "Y2Ti2O7", "space_group": "P2_1", "property": "electric field gradients and quadrupole couplings", "method": {"name": "r²SCAN", "program": "dft", "known_error": "In our tests on 74 crystals, 83 quadrupole couplings of various elements lay typically 10% from the measured ones, and within 25% four times in five, though small ones can be far off."}, "notes": ["The gradients are for atoms at rest. Vzz is the tensor's principal value of largest size. A coupling is the size of eQVzz/h, for the isotope's tabulated quadrupole moment Q (Stone, IAEA, INDC(NDS)-0833, 2021). A site's number counts its element's sites in the structure's order.", "The remaining notes are on the crystal's structure and ground state.", "In a wide-gap oxide of Ti, V, Nb, Ta, Mo or W, the gap in r²SCAN is typically 0 to 15% below the measured edge of absorption, by our tests."], "caution": "Some of these results are doubtful; see the notes after them.", "structure": {"cell": {"a": 7.47, "b": 5.316, "c": 13.088, "beta": 98.33}, "sites": [["Y", "2a", 0.1422, 0, 0.0639], ["Y", "2a", 0.234, 0.4111, 0.4242], ["Y", "2a", 0.2849, 0.8878, 0.6322], ["Y", "2a", 0.3542, 0.4229, 0.8859], ["Ti", "2a", 0.0305, 0.4087, 0.6228], ["Ti", "2a", 0.0709, 0.9265, 0.8209], ["Ti", "2a", 0.4102, 0.4366, 0.1727], ["Ti", "2a", 0.4693, 0.9081, 0.3733], ["O", "2a", 0.0095, 0.075, 0.6793], ["O", "2a", 0.0579, 0.6796, 0.5252], ["O", "2a", 0.0737, 0.2043, 0.9072], ["O", "2a", 0.1276, 0.5949, 0.7327], ["O", "2a", 0.139, 0.7096, 0.931], ["O", "2a", 0.1722, 0.3157, 0.1852], ["O", "2a", 0.2214, 0.9871, 0.3841], ["O", "2a", 0.2727, 0.2949, 0.5914], ["O", "2a", 0.3265, 0.0185, 0.8047], ["O", "2a", 0.366, 0.737, 0.1171], ["O", "2a", 0.4129, 0.2314, 0.0537], ["O", "2a", 0.4224, 0.5728, 0.3222], ["O", "2a", 0.4557, 0.6767, 0.5271], ["O", "2a", 0.487, 0.5959, 0.7357]], "relaxed_in": "r²SCAN", "starting_structure": "a guess, made by putting other elements into another crystal's structure, and relaxing or resizing it with learned potentials"}, "values": {"sites": {"Y1": {"Vzz_1e21_V_per_m2": 7.85, "asymmetry": 0.7}, "Y2": {"Vzz_1e21_V_per_m2": -5.94, "asymmetry": 0.85}, "Y3": {"Vzz_1e21_V_per_m2": 4.85, "asymmetry": 0.9}, "Y4": {"Vzz_1e21_V_per_m2": -7.11, "asymmetry": 0.59}, "Ti1": {"Vzz_1e21_V_per_m2": 3.32, "asymmetry": 0.51, "Vzz_axis": "at 28° to its shortest bond (to O)", "isotope": "49Ti", "quadrupole_coupling_size_MHz": 19.8, "highest_NQR_line_MHz": 4.13}, "Ti2": {"Vzz_1e21_V_per_m2": 4.09, "asymmetry": 0.41, "Vzz_axis": "at 28° to its shortest bond (to O)", "isotope": "49Ti", "quadrupole_coupling_size_MHz": 24.4, "highest_NQR_line_MHz": 5.15}, "Ti3": {"Vzz_1e21_V_per_m2": -2.71, "asymmetry": 0.6, "Vzz_axis": "at 49° to its shortest bond (to O)", "isotope": "49Ti", "quadrupole_coupling_size_MHz": 16.2, "highest_NQR_line_MHz": 3.34}, "Ti4": {"Vzz_1e21_V_per_m2": 4.2, "asymmetry": 0.7, "Vzz_axis": "at 29° to its shortest bond (to O)", "isotope": "49Ti", "quadrupole_coupling_size_MHz": 25.1, "highest_NQR_line_MHz": 5.09}, "O1": {"Vzz_1e21_V_per_m2": 2.15, "asymmetry": 0.4, "isotope": "17O", "quadrupole_coupling_size_MHz": 1.33, "highest_NQR_line_MHz": 0.387}, "O2": {"Vzz_1e21_V_per_m2": -2.17, "asymmetry": 0.78, "isotope": "17O", "quadrupole_coupling_size_MHz": 1.34, "highest_NQR_line_MHz": 0.368}, "O3": {"Vzz_1e21_V_per_m2": 0.41, "asymmetry": 0.9, "isotope": "17O", "quadrupole_coupling_size_MHz": 0.253, "highest_NQR_line_MHz": 0.068}, "O4": {"Vzz_1e21_V_per_m2": -1.68, "asymmetry": 0.67, "isotope": "17O", "quadrupole_coupling_size_MHz": 1.04, "highest_NQR_line_MHz": 0.29}, "O5": {"Vzz_1e21_V_per_m2": 0.94, "asymmetry": 0.31, "isotope": "17O", "quadrupole_coupling_size_MHz": 0.584, "highest_NQR_line_MHz": 0.172}, "O6": {"Vzz_1e21_V_per_m2": 1.37, "asymmetry": 0.17, "isotope": "17O", "quadrupole_coupling_size_MHz": 0.849, "highest_NQR_line_MHz": 0.253}, "O7": {"Vzz_1e21_V_per_m2": -1.69, "asymmetry": 0.59, "isotope": "17O", "quadrupole_coupling_size_MHz": 1.05, "highest_NQR_line_MHz": 0.296}, "O8": {"Vzz_1e21_V_per_m2": 2.66, "asymmetry": 0.16, "isotope": "17O", "quadrupole_coupling_size_MHz": 1.64, "highest_NQR_line_MHz": 0.491}, "O9": {"Vzz_1e21_V_per_m2": -1.93, "asymmetry": 0.65, "isotope": "17O", "quadrupole_coupling_size_MHz": 1.2, "highest_NQR_line_MHz": 0.335}, "O10": {"Vzz_1e21_V_per_m2": 1.14, "asymmetry": 0.75, "isotope": "17O", "quadrupole_coupling_size_MHz": 0.709, "highest_NQR_line_MHz": 0.195}, "O11": {"Vzz_1e21_V_per_m2": 1.16, "asymmetry": 0.76, "isotope": "17O", "quadrupole_coupling_size_MHz": 0.721, "highest_NQR_line_MHz": 0.198}, "O12": {"Vzz_1e21_V_per_m2": 2.45, "asymmetry": 0.56, "isotope": "17O", "quadrupole_coupling_size_MHz": 1.52, "highest_NQR_line_MHz": 0.432}, "O13": {"Vzz_1e21_V_per_m2": -2.1, "asymmetry": 0.83, "isotope": "17O", "quadrupole_coupling_size_MHz": 1.3, "highest_NQR_line_MHz": 0.353}, "O14": {"Vzz_1e21_V_per_m2": -1.72, "asymmetry": 0.62, "isotope": "17O", "quadrupole_coupling_size_MHz": 1.06, "highest_NQR_line_MHz": 0.3}}}, "ground_state": {"method": "r²SCAN", "program": "dft", "energy_above_hull_meV_per_atom": 0, "magnetic_order": "none"}, "notes_on_the_results": {"notes": ["Where the asymmetry is near 1, Vzz's sign and axis say little."]}, "run_times": {"this_property": ["r²SCAN single point with electric field gradients (44 atoms, 80 k-points): 36 s on 16 vCPUs (AMD EPYC)."]}}